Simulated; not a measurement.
{"formula": "SrNi2Si2", "space_group": "Cmcm", "property": "surface energy and work function", "of": {"face": "(1 1 0)", "termination": "2 Si, with SrNi2 at 0.43 Å beneath it as cut"}, "method": {"name": "r²SCAN on a slab", "program": "dft", "known_error": "In our r²SCAN tests, work functions were 0.2 eV too low on average and up to 0.7 (37 faces of 16 crystals), and five elements' mean surface energies within 21% of measurement; compounds' are untested."}, "notes": ["The slab has no spin, so any moment that Ni would take up at the face is left out.", "The surface stress is rough: in our test on one face of a metal, it went from 0.8 to 1.9 N/m with the mesh and the thickness.", "The slab is bare and stoichiometric. A learned potential (PET-OMat) chose its cut and starting positions, from which r²SCAN relaxed it, with its middle held. A reconstruction may have been missed, and no other thickness was tried."], "values": {"surface_energy_J_per_m2": 1.33, "work_function_eV": 4.4, "tensile_surface_stress_averaged_over_directions_N_per_m": 1.3, "outer_atoms_move_out_from_slab_middle_A": {"Si": 0.01}}, "structure": {"cell": {"a": 6.401, "b": 5.305, "c": 10.607}, "sites": [["Sr", "4c", 0, 0.2061, 0.25], ["Ni", "8e", 0.2052, 0, 0], ["Si", "8f", 0, 0.31, 0.573]], "relaxed_in": "r²SCAN", "starting_structure": "a calculated one from the Open Quantum Materials Database", "slab": {"atoms": 30, "thickness_A": 12.3, "surface_cell": {"a": 4.16, "b": 10.61, "gamma": 90.0}}}, "ground_state": {"method": "r²SCAN", "program": "dft", "energy_above_hull_meV_per_atom": 0, "magnetic_order": "none"}, "notes_on_the_results": {"notes": ["The cut breaks 9.1 Ni–Si (2.27 Å), 9.1 Sr–Ni (3.61 Å), 9.1 Sr–Si (3.18 Å), 4.5 Ni–Ni (2.71 Å) and 4.5 Si–Si (2.54 Å) bonds per nm², besides 9.1 Sr–Si (3.71 Å) contacts, for the two new faces together."]}, "run_times": {"this_property": ["The learned potential PET-OMat, first guess at the structure, which DFT may not use (10 atoms): 8 s on 4 vCPUs (Intel Xeon).", "The learned potential PET-OMat, screening and relaxations of candidate slabs, 3 runs (at most 112 atoms): from 55 s (1 face) to 6.5 min (13 faces) on 16 vCPUs, summing to 8.8 min.", "r²SCAN relaxation in a fixed cell, 4 runs (cell with vacuum): from 11 s (10 atoms, 81 k-points, 4 steps) to 47 s (40 atoms, 27 k-points, 6 steps) on 16 vCPUs (AMD EPYC), summing to 1.9 min.", "r²SCAN single point, 8 runs: from 12 s (10 atoms, 1,183 k-points) to 88 s (40 atoms, 65 k-points, cell with vacuum) on 16 vCPUs, summing to 4.3 min.", "Together these used 4.0 vCPU-hours.", "These runs were for 4 cuts of its faces together."]}}